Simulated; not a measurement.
{"formula": "CsCoCl3·2H2O", "space_group": "Pcca", "property": "electric field gradients and quadrupole couplings", "method": {"name": "r²SCAN+U (U = 2.3 eV on Co)", "program": "dft", "known_error": "In our tests on 74 crystals, none a known magnet or with a U, 83 quadrupole couplings lay typically 10% from the measured ones, but small ones can be far off, and in four salts with nearly degenerate d orbitals Fe's Mössbauer splittings were mostly 1.6 to 3 times too large."}, "notes": ["The gradients are for atoms at rest. Vzz is the tensor's principal value of largest size. A coupling is the size of eQVzz/h, for the isotope's tabulated quadrupole moment Q (Stone, IAEA, INDC(NDS)-0833, 2021). A site's number counts its element's sites in the structure's order.", "The gradients are those of the magnetic state, whose order, uneven filling of the orbitals or slight distortion can give a site a gradient or an asymmetry that the structure's symmetry forbids. Where it makes a site's atoms differ, the largest is given. An NQR line leaves out the hyperfine field of that order, which would split it.", "Our tests had no ²H. Where water or a CH₃, NH₃ or NH₄ group turns, a measured coupling is an average, and can be far smaller.", "The remaining notes are on the crystal's structure and ground state.", "In our tests on five chlorides and bromides, the gap in r²SCAN with a U was up to 1.5 eV too narrow.", "r²SCAN+U can choose the wrong magnetic order, or give one to a crystal that really has none."], "caution": "Some of these results are doubtful; see the notes after them.", "structure": {"cell": {"a": 8.841, "b": 7.208, "c": 11.461}, "sites": [["Cs", "4d", 0.25, 0, 0.1476], ["Co", "4c", 0, 0.4779, 0.25], ["O", "8f", 0.0653, 0.3097, 0.8652], ["H", "8f", 0.0201, 0.3162, 0.9429], ["H", "8f", 0.1748, 0.3025, 0.8777], ["Cl", "4e", 0.25, 0.5, 0.1521], ["Cl", "8f", 0.0868, 0.241, 0.389]], "relaxed_in": "r²SCAN+U (U = 2.3 eV on Co)", "starting_structure": "a calculated one from the Materials Cloud three-dimensional crystals database, as copied in the data set Massive Atomic Diversity"}, "values": {"sites": {"Cs": {"Vzz_1e21_V_per_m2": -5.52, "asymmetry": 0.29, "isotope": "133Cs", "quadrupole_coupling_size_MHz": 0.458, "highest_NQR_line_MHz": 0.097}, "Co": {"Vzz_1e21_V_per_m2": 8.44, "asymmetry": 0.86, "isotope": "59Co", "quadrupole_coupling_size_MHz": 85.7, "highest_NQR_line_MHz": 16.9}, "O": {"Vzz_1e21_V_per_m2": -13.5, "asymmetry": 0.73, "isotope": "17O", "quadrupole_coupling_size_MHz": 8.38, "highest_NQR_line_MHz": 2.32}, "H1": {"Vzz_1e21_V_per_m2": 3.63, "asymmetry": 0.12, "isotope": "2H", "quadrupole_coupling_size_MHz": 0.251, "highest_NQR_line_MHz": 0.195}, "H2": {"Vzz_1e21_V_per_m2": 3.54, "asymmetry": 0.12, "isotope": "2H", "quadrupole_coupling_size_MHz": 0.245, "highest_NQR_line_MHz": 0.191}, "Cl1": {"Vzz_1e21_V_per_m2": 8.46, "asymmetry": 0.46, "Vzz_axis": "at 27° to its shortest bond (to Co)", "isotope": "35Cl", "quadrupole_coupling_size_MHz": 16.7, "highest_NQR_line_MHz": 8.64}, "Cl2": {"Vzz_1e21_V_per_m2": 5.44, "asymmetry": 0.57, "Vzz_axis": "at 80° to the line to its nearest atom, an H", "isotope": "35Cl", "quadrupole_coupling_size_MHz": 10.7, "highest_NQR_line_MHz": 5.66}}}, "ground_state": {"method": "r²SCAN+U", "program": "dft", "energy_above_hull_meV_per_atom": 0, "magnetic_order": "antiferromagnetic"}, "notes_on_the_results": {"notes": ["By Löwdin's projections, Cl1's p orbital along the axis of Vzz holds 1.81 electrons, and the two across it 1.91 each on average; Cl2's p orbital along the axis of Vzz holds 1.82 electrons, and the two across it 1.87 each on average. These counts move charge from anions to cations, so they compare only between sites with like neighbours, and to about 0.03 electron. In our tests an imbalance of under 0.2 electron followed the gradient poorly.", "Where the asymmetry is near 1, Vzz's sign and axis say little.", "The remaining notes are on the crystal's structure and ground state.", "The electrons with a U may settle in several states, and this is the lowest that a search found in this cell."]}, "run_times": {"this_property": ["r²SCAN+U single point with electric field gradients (44 atoms, 72 k-points, spin-polarised): 2.4 min on 16 vCPUs (AMD EPYC).", "r²SCAN+U single point (44 atoms, 72 k-points, spin-polarised): 2.7 min on 16 vCPUs (AMD EPYC).", "Together these used 81 vCPU-minutes."]}}